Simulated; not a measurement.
{"formula": "SrMg(CO3)2", "space_group": "R-3", "property": "large polarons", "method": {"name": "r²SCAN, by Fröhlich's model and Feynman's solution of it, from the band masses, the Born charges and the vibrations at Γ", "program": "dft", "known_error": "In our tests on six simple semiconductors and halides, the electrons' coupling lay within 20% of the value that follows from measurements in five (listed by Devreese, arXiv:cond-mat/0004497) and was half of it in CuCl (whose measured phonon we took from memory), and holes, edges of d or f bands and compounds of Pb, Bi or Po weren't tested."}, "notes": ["Masses are in electron masses, at the polar phonons' energy from each band edge, and α is the Fröhlich coupling. The model leaves out short-range forces, which can trap a carrier whatever its α.", "Here k is in the reciprocal vectors of the cell that is given.", "The remaining notes are on the crystal's structure and ground state.", "The gap in r²SCAN is typically 20 to 30% too narrow, by our tests."], "caution": "Some of these results are doubtful; see the notes after them.", "structure": {"cell": {"a": 4.912, "c": 16.458}, "sites": [["Sr", "3a", 0, 0, 0], ["Mg", "3b", 0, 0, 0.5], ["C", "6c", 0, 0, 0.2397], ["O", "18f", 0.0469, 0.4406, 0.908]], "relaxed_in": "r²SCAN", "starting_structure": "a calculated one, made by putting other elements into a structure from the Materials Project or the Crystallography Open Database and relaxing it with the learned potential PET-OMat"}, "values": {"electron_frohlich_coupling": 6.29, "electron_polaron_binding_meV": null, "electron_polaron_mass_m_e": null, "hole_frohlich_coupling": 11.9, "hole_polaron_binding_meV": null, "hole_polaron_mass_m_e": null, "mean_longitudinal_polar_phonon_meV": 48}, "ground_state": {"method": "r²SCAN", "program": "dft", "energy_above_hull_meV_per_atom": 10, "magnetic_order": "none"}, "notes_on_the_results": {"notes": ["ε∞ is 2.61 and ε₀ is 8.74, and 1/ε∞ − 1/ε₀, as a mean over directions, is 0.270. The longitudinal polar modes that screen most lie between 17 and 193 meV. One mean stands for them only roughly.", "Electrons, at the zone-boundary point k = (0, 0, 1.5): the conductivity mass is 1.5, and α uses ⟨√m⟩² = 1.5. Summed over the polar modes, α is 6.29, and with a mean phonon of 47 meV the length √(ħ/2mω) is 7.3 Å. The polaron is bound by 332 meV, and its mass is 13. The polaron's binding and mass count as no value, since so strongly coupled a carrier may well trap itself and hop, which a large polaron's model doesn't describe.", "Holes, at the zone-boundary point k = (0, 0.5, 1): the conductivity mass is 4.4, and α uses ⟨√m⟩² = 5.3. Summed over the polar modes, α is 11.89, and with a mean phonon of 46 meV the length √(ħ/2mω) is 4.0 Å. The polaron is bound by 816 meV, and its mass is 2600. With the band's anisotropy, the coupling is taken to add to the polaron's mass as α = 14.04 would in a round band. By direction and band, the masses run from about 2.3 to 17 or more, so one mass stands for them only roughly. The polaron's binding and mass count as no value, since so strongly coupled a carrier may well trap itself and hop, which a large polaron's model doesn't describe."]}, "run_times": {"this_property": ["r²SCAN DFPT Γ-point phonons, permittivity and Born charges with their ground state (10 atoms, 81 k-points, further k-points of its own for the field's response): 15 s on 16 vCPUs (AMD EPYC).", "r²SCAN single point with band energies, 2 runs (10 atoms, 81 k-points): 9 s (bands at 77 k-points) and 17 s (bands at 189 k-points) on 4 vCPUs (AMD EPYC).", "Together these used 5.7 vCPU-minutes."]}}